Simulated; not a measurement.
{"formula": "CsBaTiF6", "space_group": "Imma", "property": "relaxed structure and formation energy", "method": {"name": "r²SCAN+U (U = 1.4 eV on Ti)", "program": "dft", "known_error": "On oxides and halides with a U in our tests, it missed measured formation enthalpies by 0.03 eV per atom and volumes by 1% on average. Its competing phases and elements may have used any of our builds. Put on one zero, their energies agreed within 0.13 meV per atom in nine of ten, but about one magnetic run in fifty ended in another state."}, "notes": ["A learned potential took the relaxation's first steps, and DFT finished it. No distortion of lower symmetry was looked for, except any that an order of spins or orbitals brings, so the crystal may be unstable against one.", "The hull is built from a list of measured and predicted phases of these elements, in the same method. Most of those were relaxed by a learned potential and then loosely by DFT, which in a few left the potential's cell as it was.", "The energies of the metals with a U, and of O₂, F₂ and Cl₂, each have a shift that is fitted to measured formation enthalpies.", "In our tests on fluorides of Cr and Co, the method favoured the metal's higher valence by about 0.2 eV per metal atom, which bears on the energy above the hull.", "A label such as F1 counts that element's sites, in the structure's order.", "The formation energy is relative to bcc Cs, bcc Ba, Ti's fitted energy and F₂'s fitted energy.", "Our list of phases has no other structure of this formula, so none was compared.", "In our tests on five chlorides and bromides, the gap in r²SCAN with a U was up to 1.5 eV too narrow. We have tested no fluoride, whose gap may be several eV too narrow.", "r²SCAN+U can choose the wrong magnetic order, or give one to a crystal that really has none.", "A U can give moments to a compound with one d electron that really has none, as it does the metal SrVO₃, and VO₂, whose ions really pair."], "caution": "Some of these results are doubtful; see the notes after them.", "values": {"formation_energy_eV_per_atom": -3.732, "energy_above_hull_meV_per_atom": 37, "band_gap_eV": 1.93, "gap_is_direct": false, "least_direct_gap_eV": 1.94, "density_g_per_cm3": 4.11, "volume_Å3_per_atom": 19.4, "magnetic_order": "ferromagnetic", "kind_of_order_is_decided_in_this_method": false, "net_moment_μB_per_formula_unit": 1.0, "dimensions_of_bonding": 3, "is_polar": false, "nearest_neighbours_Å": {"Ti–F": 1.95, "Ba–F": 2.52, "Cs–F": 2.96}, "neighbours": {"Cs": "11 F (9 at 2.96 to 3.31 and 2 at 3.89 Å) [1 more F at 4.34 Å]", "Ba": "8 F (2 at 2.52, 4 at 2.69 and 2 at 2.89 Å)", "Ti": "6 F (4 at 1.95 and 2 at 2.06 Å) [TiF₆ octahedron, angles 85 to 95°]", "F1": "2 Ti at 2.06 Å (140° apart) and 2 Ba at 2.89 Å", "F2": "2 Ba at 2.52 Å (115° apart) and 3 Cs (1 at 2.96 and 2 at 3.89 Å)", "F3": "1 Ti at 1.95 Å, 1 Ba at 2.69 Å and 2 Cs at 3.18 and 3.31 Å"}, "shortest_distances_of_other_pairs_Å": {"Ti–Ti": 3.87, "Ba–Ti": 3.91}, "lowest_mixture_of_other_formulas": [{"formula": "CsTiF4", "space_group": "P4/nmm", "share_of_atoms": 0.667, "formation_energy_eV_per_atom": -3.555, "structure_is_from": "the Materials Project"}, {"formula": "BaF2", "space_group": "Fm-3m", "share_of_atoms": 0.333, "formation_energy_eV_per_atom": -4.197, "structure_is_from": "the Materials Project"}], "energy_above_that_mixture_meV_per_atom": 37}, "structure": {"cell": {"a": 7.743, "b": 8.514, "c": 10.591}, "sites": [["Cs", "4e", 0, 0.25, 0.5936], ["Ba", "4a", 0, 0, 0], ["Ti", "4c", 0.25, 0.25, 0.25], ["F", "4e", 0, 0.25, 0.1841], ["F", "4e", 0, 0.25, 0.8729], ["F", "16j", 0.2131, 0.0847, 0.3746]], "relaxed_in": "r²SCAN+U (U = 1.4 eV on Ti)", "before_relaxation": {"source": "a calculated one from the Alexandria database", "space_group": "Imma", "cell": {"a": 7.926, "b": 8.658, "c": 10.725}, "sites": [["Cs", "4e", 0, 0.25, 0.5945], ["Ba", "4a", 0, 0, 0], ["Ti", "4c", 0.25, 0.25, 0.25], ["F", "4e", 0, 0.25, 0.2015], ["F", "4e", 0, 0.25, 0.8732], ["F", "16j", 0.2188, 0.0895, 0.3778]]}}, "notes_on_the_results": {"notes": ["Through its 8 F, Ba shares edges with 2 Ba and 4 Ti. Through its 6 F, Ti shares edges with 4 Ba, and corners with 2 Ti (Ti–F–Ti 140°). That count leaves out Cs.", "The magnetic order is undecided, since the lowest states are too close to rank with confidence.", "Occupations of the d shells' natural orbitals, out of 1 for each spin, with U = 1.4 eV on Ti: Ti, majority 0.99, 0.21, 0.16, 0.11, 0.09 and minority 0.19, 0.15, 0.10, 0.08, 0.07.", "The electrons with a U may settle in several states, and this is the lowest that a search found in this cell.", "The band gap is indirect, from the zone-boundary point k = (0, 0, 1) to Γ. Both edges of the gap belong to the majority spin. The least direct gap within one spin lies at the zone-boundary point k = (0, 0, 1). Here k is in the reciprocal axes of the conventional cell."]}, "run_times": {"relaxation_and_ground_state": ["The learned potential PET-MAD, first guess at the structure, which DFT may not use (18 atoms): 10 s on 4 vCPUs (AMD EPYC).", "r²SCAN+U single point (18 atoms, 3×3×3 k-mesh, spin-polarised): 46 s on 4 vCPUs (Intel Xeon).", "r²SCAN+U search for the lowest filling of the orbitals, 2 runs (18 atoms, 2×2×2 k-mesh, spin-polarised, light settings): 18 s to 3.7 min each on 4 vCPUs (Intel Xeon).", "r²SCAN+U single point, 12 runs: from 8 s (18 atoms, 3×3×3 k-mesh, light settings) to 88 s (18 atoms, 3×3×3 k-mesh, spin-polarised) on 4 vCPUs (Intel Xeon), summing to 6.3 min.", "r²SCAN+U single point, 6 runs (spin-polarised): from 7 s (36 atoms, 16 k-points, light settings) to 37 s (36 atoms, 64 k-points) on 16 vCPUs, summing to 2.0 min.", "r²SCAN+U relaxation (18 atoms, 3×3×3 k-mesh, spin-polarised, 6 steps): 20 s on 16 vCPUs (Intel Xeon).", "r²SCAN+U single point with band energies, 2 runs (18 atoms, 128 k-points, spin-polarised): 24 s (bands at 8 k-points) and 25 s (bands at 45 k-points) on 16 vCPUs (Intel Xeon).", "Together these used 96 vCPU-minutes."]}}